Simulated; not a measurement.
{"formula": "Rb2Ca2Si3O9", "space_group": "Pc", "property": "large polarons", "method": {"name": "r²SCAN, by Fröhlich's model and Feynman's solution of it, from the band masses, the Born charges and the vibrations at Γ", "program": "dft", "known_error": "In our tests on six simple semiconductors and halides, the electrons' coupling lay within 20% of the value that follows from measurements in five (listed by Devreese, arXiv:cond-mat/0004497) and was half of it in CuCl (whose measured phonon we took from memory), and holes, edges of d or f bands and compounds of Pb, Bi or Po weren't tested."}, "notes": ["Masses are in electron masses, at the polar phonons' energy from each band edge, and α is the Fröhlich coupling. The model leaves out short-range forces, which can trap a carrier whatever its α.", "Here k is in the reciprocal vectors of the cell that is given.", "The remaining notes are on the crystal's structure and ground state.", "The gap in r²SCAN is typically 20 to 30% too narrow, by our tests."], "values": {"electron_frohlich_coupling": 3.46, "electron_polaron_binding_meV": 162, "electron_polaron_mass_m_e": 1.1, "hole_frohlich_coupling": null, "hole_polaron_binding_meV": null, "hole_polaron_mass_m_e": null, "mean_longitudinal_polar_phonon_meV": 45}, "structure": {"cell": {"a": 6.605, "b": 7.408, "c": 12.115, "beta": 119.18}, "sites": [["Rb", "2a", 0, 0.0904, 0], ["Rb", "2a", 0.3882, 0.1597, 0.374], ["Ca", "2a", 0.4342, 0.3338, 0.6873], ["Ca", "2a", 0.9028, 0.4349, 0.4184], ["Si", "2a", 0.4357, 0.3625, 0.9572], ["Si", "2a", 0.6758, 0.0848, 0.1804], ["Si", "2a", 0.9907, 0.2433, 0.7246], ["O", "2a", 0.0368, 0.3232, 0.6161], ["O", "2a", 0.2493, 0.2144, 0.8533], ["O", "2a", 0.3017, 0.4933, 0.0067], ["O", "2a", 0.4525, 0.042, 0.6368], ["O", "2a", 0.5515, 0.4653, 0.8849], ["O", "2a", 0.6315, 0.2338, 0.0686], ["O", "2a", 0.7667, 0.1794, 0.3153], ["O", "2a", 0.8277, 0.3532, 0.7642], ["O", "2a", 0.896, 0.0334, 0.6861]], "relaxed_in": "r²SCAN", "starting_structure": "a calculated one from the Materials Project"}, "ground_state": {"method": "r²SCAN", "program": "dft", "energy_above_hull_meV_per_atom": 0, "magnetic_order": "none"}, "notes_on_the_results": {"notes": ["ε∞ is 2.49 and ε₀ is 6.72, and 1/ε∞ − 1/ε₀, as a mean over directions, is 0.252. The longitudinal polar modes that screen most lie between 11 and 132 meV. One mean stands for them only roughly.", "Electrons, at Γ: the conductivity mass is 0.50, and α uses ⟨√m⟩² = 0.50. Summed over the polar modes, α is 3.46, and with a mean phonon of 45 meV the length √(ħ/2mω) is 13.1 Å. The polaron is bound by 162 meV, and its mass is 1.1.", "Holes, at the zone-boundary point k = (0, 0.5, 0): their bands are flat in some direction, so they have no mass, and the model doesn't apply."]}, "run_times": {"this_property": ["r²SCAN DFPT Γ-point phonons, permittivity and Born charges with their ground state (32 atoms, 24 k-points, further k-points of its own for the field's response): 2.3 min on 16 vCPUs (AMD EPYC).", "r²SCAN single point with band energies, 4 runs (32 atoms, 24 k-points): from 13 s (bands at 15 k-points) to 2.1 min (bands at 105 k-points) on 16 vCPUs, summing to 3.3 min.", "Together these used 90 vCPU-minutes."]}}